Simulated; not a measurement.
{"formula": "CuSiO3", "space_group": "R-3", "property": "barrier to an ion's migration", "of": {"ion": "Cu", "charge": 2, "mechanism": "interstitial", "path": "the easiest"}, "method": {"name": "r²SCAN in a supercell, on paths from nudged elastic bands in the learned potential PET-OMat", "program": "The DFT code, with UPET 0.3.1 and ASE 3.30 for the paths", "known_error": "For insulators' own interstitials we have compared only four barriers with measurements, and plain r²SCAN was 0.2 to 0.4 eV too low for F in three fluorites, and 0.06 for Ag in AgBr; none of those tests was on a magnet."}, "notes": ["For such a defect a potential can be much farther from DFT than for a simple ion in a salt.", "The remaining notes are on the crystal's structure and ground state.", "r²SCAN can choose the wrong magnetic order, or give one to a crystal that really has none."], "caution": "The crystal's structure or ground state is in some doubt; see the notes after the results.", "structure": {"cell": {"a": 14.459, "c": 7.736}, "sites": [["Cu", "18f", 0.0101, 0.4089, 0.4448], ["Si", "18f", 0.0423, 0.825, 0.5373], ["O", "18f", 0.0166, 0.7173, 0.4304], ["O", "18f", 0.0574, 0.5544, 0.3751], ["O", "18f", 0.0707, 0.1817, 0.4154]], "relaxed_in": "r²SCAN", "starting_structure": "a measured one from the Crystallography Open Database"}, "values": {"barrier_eV": null}, "ground_state": {"method": "r²SCAN", "program": "dft", "energy_above_hull_meV_per_atom": 50, "magnetic_order": "antiferromagnetic"}, "notes_on_the_results": {"notes": ["No barrier is given, since with the charge of Cu as a simple ion, the supercell of one of the interstitial's forms has no gap left, so either that isn't its charge, a level of the interstitial's own is partly filled, or the supercell is too small.", "The search ran in the learned potential PET-OMat, in a supercell of 60 atoms that repeats every 9.8 Å, with the crystal's lattice held. The interstitial is made by adding Cu²⁺, against a uniform background charge.", "As the potential relaxes it in this supercell, without DFT, the interstitial can rest in several forms. Form A is at (0.17, 0.33, 0.33), with 2 O at 1.91 Å, 2 more O at 2.54 Å and 4 Si at 2.72 to 3.02 Å. Form B, which is 0.02 eV higher, is at (0.33, 0.67, 0.07), with 3 O at 2.04 Å and 6 Si at 2.94 to 3.15 Å. Form C, which is 0.11 eV higher, is at (0.41, 0.20, 0.50), with 2 O at 1.95 to 1.99 Å, 1 more O at 2.52 Å and 2 Si at 2.63 to 3.05 Å. Form D, which is 0.51 eV higher, is at (0.12, 0.11, 0.25), with 2 O at 1.95 Å and 2 Si at 2.72 to 2.76 Å. In r²SCAN, form A is the lowest, and form B is 0.44 eV higher and form C is 0.62 eV higher.", "Energies are counted from the interstitial's lowest form, and the potential's values, in the same supercell, are in brackets. Those, and the lengths of the hops, come from structures that the potential relaxed and DFT didn't. The interstitial's hops calculated in r²SCAN are one from form B to form D, of 2.04 Å, with its saddle at 1.30 eV (0.61); one from form D to form C, of 2.18 Å, at 1.65 eV (0.69).", "The potential's own energies, on structures that it relaxed and DFT didn't, give 0.69 eV in this supercell. Taken as they stand, DFT's give a path in the ab plane at 1.65 eV. That figure fails a check, so it may be far off, and doesn't count as a value. The path also needs 1 other kind of hop, with a lower saddle, which only the potential calculated.", "In the supercell the potential has 0.69 eV for the saddle that limits its own easiest path, and on the same structures, with no atom moved, a second potential, MACE-MPA-0, has 0.54 eV.", "The remaining notes are on the crystal's structure and ground state.", "Without a U, the gap in r²SCAN of a compound with moments on an open d shell can be several times too narrow."]}, "run_times": {"this_property": ["The learned potential PET-OMat, relaxations and nudged elastic bands for an interstitial's hops (61 atoms, at least 4 paths, minima and saddles relaxed again with 241 atoms): 6.7 min on 16 vCPUs (AMD EPYC).", "The learned potential PET-OMat, finite-difference Hessian to precondition DFT's steps, 5 runs (61 atoms): 38 to 39 s each on 4 vCPUs (AMD EPYC), summing to 3.2 min.", "r²SCAN single point, 26 runs (61 atoms, 1 k-point, spin-polarised, charged cell): 73 s to 8.0 min each on 4 vCPUs, summing to 71 min.", "Together these used 6.7 vCPU-hours."]}}